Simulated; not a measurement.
{"formula": "K2Tl3NpS6", "space_group": "C2/m", "property": "refractive index and optical absorption", "method": {"name": "r²SCAN+rVV10 by independent particles, moved to HSE06's gap, without excitons, local fields, phonons or spin–orbit coupling", "program": "dft", "known_error": "In our tests on 54 crystals with direct gaps over 1.2 eV, it missed the refractive index measured below the gap by 3% on average, while Abbe numbers were about a quarter too high, and absorption near the edge was often only half the measured."}, "notes": ["The onsets share the error of HSE06's gap. In our three tests on gaps that end in an empty f level, HSE06 without spin–orbit coupling lay 0 to 1.1 eV above the measured optical gap.", "The remaining notes are on the crystal's structure and ground state.", "Without spin–orbit coupling, a narrow gap in r²SCAN+rVV10 of a compound of Sb, Te, Hg or Tl can be too wide as well as too narrow.", "With spin–orbit coupling a gap in r²SCAN+rVV10 is usually too narrow, so it needn't be nearer the real one than the gap without."], "caution": "Some of these results are doubtful; see the notes after them.", "values": {"refractive_index_at_long_wavelengths": 2.7, "electronic_permittivity": 7.28, "refractive_index_at_589_nm": 3.42, "refractive_index_at_589_nm_by_polarisation": {"along b": 3.08, "at 8° from a": 3.17, "nearly perpendicular to the ab plane": 3.95}, "birefringence_at_long_wavelengths": 0.371, "birefringence_at_589_nm": 0.873, "abbe_number": null, "onset_of_direct_absorption_at_1_per_μm_eV": 2.17, "onset_above_band_gap_eV": 0.47, "onset_of_direct_absorption_at_10_per_μm_eV": 2.26, "direct_absorption_at_589_nm_per_μm": 0.47, "efficiency_of_an_ideal_solar_cell_0.5_μm_thick_by_direct_absorption_percent": 17.4}, "structure": {"cell": {"a": 7.552, "b": 12.926, "c": 7.268, "beta": 109.33}, "sites": [["K", "4g", 0, 0.1651, 0], ["Tl", "2c", 0, 0, 0.5], ["Tl", "4h", 0, 0.3343, 0.5], ["Np", "2b", 0, 0.5, 0], ["S", "4i", 0.3036, 0, 0.2267], ["S", "8j", 0.2056, 0.3653, 0.2091]], "relaxed_in": "r²SCAN+rVV10", "starting_structure": "a calculated one from the Alexandria database"}, "ground_state": {"method": "r²SCAN+rVV10", "program": "dft", "energy_above_hull_meV_per_atom": 137, "magnetic_order": "none"}, "notes_on_the_results": {"notes": ["Every transition is moved up by 0.99 eV, which makes the least direct gap 1.73 eV, as in HSE06. The band gap in HSE06 is 1.70 eV, and without phonons nothing is absorbed between the two.", "The transition across r²SCAN+rVV10's least direct gap, at Γ, is forbidden or nearly so: its Kane energy 2|p|²/m is under 0.01 eV. The first transition at that point whose mean Kane energy is 1 eV or more lies 1.98 eV higher.", "Direct absorption that is under 1 per μm, but can still matter in a thick piece, begins at the least direct gap of 1.73 eV.", "The polarisations' onsets lie close together: their spread, from where one reaches 1 per μm to where all do, is 0.04 eV.", "Up to 9 eV, the mean ε₂, smoothed by 0.1 eV, has peaks of 9.5 at 2.6 eV, 8.2 at 3.3 eV, 10 at 5.4 eV and 6.5 at 7.3 eV.", "Light of 589 nm lies above the direct gap, so the index there is the real part of a complex one, which we haven't tested and which can change fast with the wavelength. The mean index rises by 0.4530 from 656 to 486 nm, for an Abbe number of 5.4, which doesn't count, since the crystal absorbs at or near those wavelengths.", "Sunlight (AM1.5G) offers 22.6 mA/cm² above the band gap of 1.70 eV, of which a film 500 nm thick on a mirror, with no reflection at its front, absorbs 13.7. With only the radiative loss of a perfect absorber with that gap, a film's efficiency would be 17.4%. That is as uncertain as the absorption near the edge.", "The shift exceeds the gap that it corrects, so the strength of the absorption near the edge is uncertain. With an empty 5f shell, the real absorption can begin far under HSE06's gap. UO₃'s begins about 1 eV under it (Wei et al., Chem. Sci. 16, 6744, 2025), and uranyl salts absorb from 2.5 eV (Skrodzki et al., Sci. Rep. 8, 11629, 2018), though our HSE06 gives UO₂F₂ a gap of 5.0 eV. If p, d or f levels of Tl and Np form a band edge, spin–orbit coupling mixes them, which can brighten a weak or forbidden transition, though not one that parity forbids. r²SCAN+rVV10 misplaces the f levels of Np, so the transitions from or to them are unreliable.", "Spin–orbit coupling, which is left out, narrows the least direct gap by 0.36 eV, and may move the onsets by as much. The absorption at 589 nm could then be much stronger. A solar cell's efficiency could be far from this one."]}, "run_times": {"this_property": ["HSE06 single point with band energies (12 atoms, 60 k-points, bands at 4 k-points): 3.1 min on 16 vCPUs (AMD EPYC).", "r²SCAN+rVV10 single point with independent-particle optics, 2 runs (12 atoms, 96 k-points): 30 s (1 k-point for the optics, 31 empty bands) and 4.7 min (72 empty bands, k·p interpolation between the k-points) on 16 vCPUs (Intel Xeon).", "Together these used 2.2 vCPU-hours."]}}